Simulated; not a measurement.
{"formula": "Y2Fe2Rh2IrB4", "space_group": "Fmmm", "property": "magnetic moments under pressure", "method": {"name": "r²SCAN, from cells of slightly less and more volume with the shape and atoms relaxed, at 0 K", "program": "dft", "known_error": "In our tests of r²SCAN on three strongly magnetic metals, the net moment's fall with pressure was within 12% of the measured one in two of them, but three times too small in YFe₂, and in 29 crystals whose d ln m/d ln V was 1 or more, another meta-GGA found no magnetic order in half, and typically differed by a factor of two in the rest."}, "notes": ["The values leave out spin–orbit coupling.", "The remaining notes are on the crystal's structure and ground state.", "r²SCAN puts the magnetic metals Cr, Fe and Co too low in energy beside many of their compounds, so one that has been made can seem unstable, most of all where that element is among its competing phases."], "caution": "The crystal's structure or ground state is in some doubt; see the notes after the results.", "values": {"log_moment_slope_with_log_volume": 11.5, "hydrostatic_bulk_modulus_GPa": 206}, "structure": {"cell": {"a": 5.239, "b": 9.581, "c": 11.06}, "sites": [["Y", "8i", 0, 0, 0.3541], ["Fe", "8f", 0.25, 0.25, 0.25], ["Rh", "8e", 0.25, 0.25, 0], ["Ir", "4a", 0, 0, 0], ["B", "16m", 0, 0.1597, 0.1408]], "relaxed_in": "r²SCAN", "starting_structure": "a calculated one from the Open Quantum Materials Database"}, "ground_state": {"method": "r²SCAN", "program": "dft", "energy_above_hull_meV_per_atom": 65, "magnetic_order": "antiferromagnetic", "kind_of_order_is_decided_in_this_method": false}, "notes_on_the_results": {"notes": ["With 2% less and more volume (steps of 0.02 in ln V), and the shape and atoms relaxed, in the same magnetic order, the pressure changes by +4.30 and −3.95 GPa, which is a bulk modulus of 206 GPa. Each 1% of volume changes a by 0.30%, b by 0.37% and c by 0.32%.", "The integral of the spin density's size, which is 0.08 μB per atom, changes by −24.14% when squeezed and by +21.70% when stretched, so d ln m/d ln V is 11.46.", "The remaining notes are on the crystal's structure and ground state.", "The magnetic order is undecided, since the lowest states are too close to rank with confidence. DFT often gives a metal weak moments that the real one lacks, so this one's may not be real."]}, "run_times": {"this_property": ["r²SCAN relaxation in a fixed cell, 6 runs (22 atoms, 336 k-points, spin-polarised): from 47 s to 87 s (both of those: 4 steps) on 16 vCPUs (AMD EPYC), summing to 7.0 min."]}}